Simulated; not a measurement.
{"formula": "Dy4GaSbS9", "space_group": "Aea2", "property": "relaxed structure and ground state", "method": {"name": "vdW-DF-cx", "program": "VASP 6.6.1", "in_general": "The crystal is relaxed with density functional theory in VASP, a plane-wave PAW code, using vdW-DF-cx, a nonlocal van der Waals functional, with spin. DFT starts from a learned potential's guess (PET-MAD or PET-OMat) where that lies near the starting structure, and from the starting structure too where the guess goes far. A few collinear magnetic orders are tried wherever a moment survives, and the relaxation keeps the starting symmetry unless such an order lowers it. All this is at 0 K, for perfectly ordered crystals, without zero-point energy, spin–orbit coupling or a Hubbard U. VASP gives the energies, forces and stresses, and our own optimiser moves the atoms and the cell, with the stress corrected for the finite cutoff.", "caveats": ["Holding 4f in the core can leave false steps in formation energy against La and Lu, which keep it in the valence. We haven't measured them in vdW-DF-cx. A frozen 4f shell overstates the lanthanides' contraction. In our r²SCAN tests against measured cells, insulators' volumes were typically 2% too large with Pr or Nd and 1 to 2% too small with Dy to Tm, against 0.5% too large with Y, La or Lu.", "Our PAW files hold the 4f electrons of Dy in the core, as those of a trivalent ion, so its 4f moments and levels are left out unless a method treats that shell by name."]}, "notes": ["Dy is calculated as trivalent, with its 4f electrons held in the core, so their moment and levels are left out.", "Holding 4f in the core can leave false steps in formation energy against La and Lu, which keep it in the valence. We haven't measured them in vdW-DF-cx. A frozen 4f shell overstates the lanthanides' contraction. In our r²SCAN tests against measured cells, insulators' volumes were typically 2% too large with Pr or Nd and 1 to 2% too small with Dy to Tm, against 0.5% too large with Y, La or Lu."], "structure": {"cell": {"a": 13.391, "b": 13.66, "c": 13.879}, "sites": [["Dy", "8b", 0.1021, 0.1726, 0], ["Dy", "8b", 0.1027, 0.1092, 0.4494], ["Dy", "8b", 0.1826, 0.1664, 0.718], ["Dy", "8b", 0.1847, 0.3908, 0.4911], ["Ga", "8b", 0.0915, 0.3952, 0.2273], ["Sb", "8b", 0.1136, 0.4173, 0.7579], ["S", "4a", 0, 0, 0.0085], ["S", "4a", 0, 0, 0.6305], ["S", "8b", 0.0103, 0.1977, 0.8221], ["S", "8b", 0.0665, 0.2527, 0.5761], ["S", "8b", 0.0818, 0.0962, 0.2505], ["S", "8b", 0.1004, 0.4078, 0.9358], ["S", "8b", 0.1921, 0.3009, 0.131], ["S", "8b", 0.1971, 0.4907, 0.3176], ["S", "8b", 0.2432, 0.2343, 0.3847], ["S", "8b", 0.2485, 0.0569, 0.0712]], "relaxed_in": "vdW-DF-cx", "starting_structure": "a measured one from the Crystallography Open Database", "before_relaxation": {"space_group": "Aea2", "cell": {"a": 13.476, "b": 13.81, "c": 14.011}, "sites": [["Dy", "8b", 0.1007, 0.1714, 0], ["Dy", "8b", 0.1037, 0.1111, 0.448], ["Dy", "8b", 0.183, 0.1655, 0.717], ["Dy", "8b", 0.1869, 0.3905, 0.4901], ["Ga", "8b", 0.0917, 0.3945, 0.2268], ["Sb", "8b", 0.113, 0.4199, 0.7597], ["S", "4a", 0, 0, 0.0085], ["S", "4a", 0, 0, 0.6344], ["S", "8b", 0.0104, 0.1956, 0.8212], ["S", "8b", 0.0681, 0.2534, 0.5738], ["S", "8b", 0.0818, 0.0944, 0.2499], ["S", "8b", 0.0991, 0.4103, 0.9335], ["S", "8b", 0.1902, 0.301, 0.1311], ["S", "8b", 0.1966, 0.4888, 0.3156], ["S", "8b", 0.2453, 0.2338, 0.3845], ["S", "8b", 0.2485, 0.0574, 0.0693]]}}, "values": {"volume_Å3_per_atom": 21.16, "density_g_per_cm3": 5.91, "formation_energy_eV_per_atom": -1.665, "band_gap_eV": 2.12, "least_direct_gap_eV": 2.19, "magnetic_order_without_4f_moments": "none"}, "measured": ["Measured at an unlisted temperature: a = 13.476 Å, b = 13.810 Å and c = 14.011 Å (Chen et al., Journal of the American Chemical Society, 2011; COD 4105843). The relaxed volume is 2.6% smaller. In the measured cell, the relaxed fractional coordinates put every atom within 0.07 Å of its measured place."], "notes_on_the_results": {"notes": ["Relaxed Dy₄GaSbS₉: space group Aea2, 60 atoms in the primitive cell, 21.16 Å³ per atom, 5.91 g/cm³", "Neighbours: Dy1 has 7 S (6 at 2.69 to 2.80 and 1 at 3.33 Å) [1 more S at 3.64 Å]. Dy2 has 8 S (6 at 2.68 to 2.78 and 2 at 3.23 to 3.52 Å) [1 more S at 3.63 Å]. Dy3 has 8 S (6 at 2.68 to 2.78 and 2 at 3.33 to 3.55 Å). Dy4 has 7 S at 2.67 to 2.99 Å [1 more S at 3.71 Å]. Ga has 4 S at 2.28 to 2.31 Å [GaS₄ tetrahedron, angles 106 to 112°]. Sb has 4 S (2 at 2.48, 1 at 2.63 and 1 at 2.85 Å) [SbS₄, all to one side, with angles of 78 to 157°]. S1 has 4 Dy (2 at 2.73 and 2 at 2.90 Å). S2 has 2 Ga at 2.31 Å (109° apart) and 4 Dy (2 at 3.23 and 2 at 3.55 Å). S3 has 1 Ga at 2.28 Å and 3 Dy (1 at 2.76, 1 at 2.78 and 1 at 3.52 Å). S4 and S9 have 4 Dy at 2.68 to 2.77 Å. S5 has 2 Sb at 2.48 and 2.63 Å and 2 Dy at 2.78 and 3.33 Å. S6 has 1 Sb at 2.48 Å and 4 Dy at 2.74 to 3.33 Å. S7 has 1 Ga at 2.29 Å and 3 Dy (1 at 2.76, 1 at 2.80 and 1 at 2.83 Å). S8 has 1 Ga at 2.30 Å, 2 Dy at 2.77 and 2.78 Å and 1 Sb at 2.85 Å. S10 has 4 Dy (1 at 2.67, 1 at 2.69 and 2 at 2.71 Å). The shortest Dy–Sb distance is 3.59 Å, Dy–Ga 3.77 Å, Ga–Ga 3.77 Å, Sb–Sb 3.79 Å, Dy–Dy 3.94 Å and Ga–Sb 3.98 Å.", "Formation energy: −1.665 eV per atom, from hcp Dy (space group P6_3/mmc), α-Ga (space group Cmce), rhombohedral Sb (space group R-3m) and orthorhombic S₈ (space group Fddd).", "Magnetism: no moments survive from a start with parallel spins. Dy's 4f moment is left out, since its 4f electrons are held in the core.", "Band gap (vdW-DF-cx): 2.12 eV, indirect, from a point near k = (0.33, 0, 0) to the zone-boundary point k = (0, 0, 1). The least direct gap is 2.19 eV, at a point near k = (0.33, 0, 0). Here k is in the reciprocal axes of the conventional cell."]}, "run_times": {"this_calculation": ["The learned potential PET-OMat, first guess at the structure, which DFT may not use (60 atoms): 9 s on 4 vCPUs (Intel Xeon).", "VASP, vdW-DF-cx single point, 2 runs (60 atoms): 6.7 min (4 k-points, spin-polarised, light settings) and 11 min (3×3×3 k-mesh) on 32 vCPUs.", "The learned potential PET-OMat, finite-difference Hessian to precondition DFT's relaxation (60 atoms): 16 s on 4 vCPUs (Intel Xeon).", "VASP, vdW-DF-cx relaxation (60 atoms, 4 k-points, 5 steps): 24 min on 32 vCPUs (AMD EPYC).", "VASP, vdW-DF-cx single point with band energies (60 atoms, 8 k-points, bands at 79 k-points): 68 min on 32 vCPUs (AMD EPYC).", "Together these used 58 vCPU-hours."]}}